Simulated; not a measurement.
{"formula": "Pd2SbTe2", "space_group": "P6_3/mmc", "property": "Mössbauer parameters", "of": {"nucleus": "121Sb"}, "method": {"name": "r²SCAN+rVV10", "program": "dft", "known_error": "In our tests its isomer shifts missed 16 measured ones by 0.5 mm/s on average, and its quadrupole couplings missed 83 measured ones of various elements, three of them Sb's, by 10% in the median."}, "notes": ["The parameters are for atoms at rest. Velocities are for the γ ray of 37.13 keV. The coupling is eQVzz, for the ground level's tabulated quadrupole moment Q of −543 mb (Stone, IAEA, INDC(NDS)-0833, 2021).", "The isomer shift is against InSb, from the density at the nucleus by a straight line that is fitted to the measured shifts of 16 sites. In our tests that line put InSb itself at +0.47 mm/s, and not at zero. How well it ranks similar crystals hasn't been tested.", "Spin–orbit coupling is left out, which can move the gradients at and beside Sb and Te. In our tests it moved some heavy elements' by next to nothing, and Bi's in Bi₂Se₃ by over half."], "structure": {"cell": {"a": 4.098, "c": 15.74}, "sites": [["Pd", "4e", 0, 0, 0.161], ["Sb", "2c", "1/3", "2/3", 0.25], ["Te", "4f", "1/3", "2/3", 0.578]], "relaxed_in": "r²SCAN+rVV10", "starting_structure": "a calculated one from the Alexandria database"}, "values": {"sites": {"Sb": {"isomer_shift_mm_per_s": -0.86, "quadrupole_coupling_mm_per_s": -6.93, "Vzz_1e21_V_per_m2": 15.8, "asymmetry": 0, "Vzz_axis": "along c"}}}, "ground_state": {"method": "r²SCAN+rVV10", "program": "dft", "energy_above_hull_meV_per_atom": 0, "magnetic_order": "none"}, "notes_on_the_results": {"notes": ["By Löwdin's projections, Sb's valence shell holds 1.70 s and 3.22 p electrons, of which the p orbital along the axis of Vzz holds 0.98 electrons, and the two across it 1.12 each on average. These counts move charge from anions to cations, so they compare only between sites with like neighbours, and to about 0.03 electron. In our tests an imbalance of under 0.2 electron followed the gradient poorly. In a few test crystals an s electron was worth about −19 mm/s of shift, and a p electron +1."]}, "run_times": {"this_property": ["r²SCAN+rVV10 single point with electric field gradients, 2 runs (10 atoms): 11 s (1,024 k-points) and 21 s (2,400 k-points) on 16 vCPUs (AMD EPYC).", "r²SCAN+rVV10 single point (10 atoms, 576 k-points): 38 s on 4 vCPUs (AMD EPYC).", "Together these used 11 vCPU-minutes."]}}